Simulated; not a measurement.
{"formula": "Ba2CuZn6Ga", "space_group": "R-3m", "property": "orbital make-up of the electronic states", "method": {"name": "r²SCAN, with Löwdin's projections of the states", "program": "our DFT code", "known_error": "In our tests on 61 crystals, our DFT code and VASP agreed within 0.05 eV on a centre and 1 point on a share nine times in ten, but another choice of orbitals often changes a share by 10 to 60% of itself, and typically moves a centre by 0.1 eV, or by 0.3 for an early metal's d and 0.7 for a metal's p."}, "notes": ["Our DFT code projects the states on free atoms' orbitals, made orthogonal by Löwdin's method, and our own script averages over energy, so counts and shares are approximate.", "A shell's centre is the mean energy of the middle 80% of its filled states, over all its element's atoms, and its marks are the means around their 10% and 90% points. Its count includes its share of the bonds, so a formally empty shell has one too.", "In our tests against measurement (in arXiv:1505.05245 and arXiv:2007.11150), r²SCAN put the d states of Zn and Cd 1.6 to 3.2 eV too high.", "Energies are from the Fermi level, and states are counted down to −12 eV, or −17 for Ba 5p, Zn 3d, Ga 4s and Ga 4p. A shell may have gaps between its marks, so its centre is a mean and needn't be a level. Weight in a distant band can pull a mark far out, and the centre too.", "Densities of states are of both spins, and are converged to about 5%, except beside narrow peaks and in dips. Those at the Fermi level are averaged over about 0.1 eV, so beside a steep edge they take in its tail.", "The empty d shell of Ba is projected on for the shares, and not for the counts.", "The d shell of Ba is wide enough to take in part of the neighbours' states, so its weight at the Fermi level can be too high.", "These states are calculated without spin–orbit coupling, which would split Ba 5p."], "caution": "Some of these results are doubtful; see the notes after them.", "structure": {"cell": {"a": 6.497, "c": 17.663}, "sites": [["Ba", "6c", 0, 0, 0.204], ["Cu", "3a", 0, 0, 0], ["Zn", "18h", 0.1336, 0.8664, 0.6231], ["Ga", "3b", 0, 0, 0.5]], "relaxed_in": "r²SCAN", "starting_structure": "a calculated one from the Alexandria database"}, "values": {"filled_shells": {"Ba 5p": {"electrons_per_atom": 6.0, "centre_eV": -13.95, "lower_mark_eV": -14.2, "upper_mark_eV": -13.7}, "Cu 3d": {"electrons_per_atom": 9.8, "centre_eV": -3.45, "lower_mark_eV": -4.2, "upper_mark_eV": -2.9}, "Zn 3d": {"electrons_per_atom": 10.0, "centre_eV": -7.46, "lower_mark_eV": -7.9, "upper_mark_eV": -7.1}, "Ga 4s": {"electrons_per_atom": 1.6, "centre_eV": -6.22, "lower_mark_eV": -8.8, "upper_mark_eV": -2.1}, "Ga 4p": {"electrons_per_atom": 3.6, "centre_eV": -2.37, "lower_mark_eV": -6.7, "upper_mark_eV": -0.4}}, "states_at_the_fermi_level_per_eV_per_atom": 0.46, "mean_states_per_eV_per_atom_in_ranges_from_the_fermi_level": {"−1.5 to 0 eV": 0.39, "−0.3 to 0 eV": 0.48, "0 to 0.3 eV": 0.44, "0 to 1.5 eV": 0.34}, "shares_at_the_fermi_level_percent": {"Ba 5d": 36, "Ga 4p": 12, "Cu 3d": 2, "Zn 3d": 1, "the rest": 49}, "states_at_the_fermi_level_per_eV_per_atom_of_its_element": {"Ba 5d": 0.82, "Cu 3d": 0.081, "Zn 3d": 0.009, "Ga 4s": 0.015, "Ga 4p": 0.56}}, "ground_state": {"method": "r²SCAN", "program": "our DFT code", "energy_above_hull_meV_per_atom": 48, "magnetic_order": "none"}, "notes_on_the_results": {"notes": ["Within 1.5 eV of the Fermi level the density of states, per eV and atom and averaged over about 0.1 eV, is highest (0.66) at −0.45 eV. It stays above half of that from −0.62 to +0.42 eV. Within 1.5 eV of the Fermi level it is lowest (0.19) at +0.80 eV.", "The rest of the states lies in shells that aren't named, such as most elements' outer s, or in no orbital, as between the atoms. At the Fermi level it is so large that the named shells are a poor description. Most metals' empty p shells aren't projected on, so their neighbours' counts and shares take in part of that weight."]}, "run_times": {"this_property": ["Our DFT code, r²SCAN single point with density of states, 2 runs (10 atoms, 7×7×7 k-mesh, 12×12×12 k-mesh for the density of states): 23 to 24 s each on 16 vCPUs (AMD EPYC).", "Of these, the runs added for the analysis of the shells (methods run: r²SCAN) used 6.1 vCPU-minutes.", "Of these, the runs added for the analysis of the Fermi level (methods run: r²SCAN) used 6.4 vCPU-minutes.", "A calculation may also rest on runs that weren't added for it."]}}